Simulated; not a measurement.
{"formula": "C12H10Dy2O16", "space_group": "P-1", "property": "point defect", "of": {"defect": "S on O's site", "site": ["O", "2i", 0.1909, 0.4385, 0.4275]}, "method": {"name": "r²SCAN+rVV10 supercell at one k-point, searched from several starting structures in PBEsol, relaxed in VASP, given its energies by single points in our DFT code, corrected for its size, and set against HSE06's band edges", "program": "VASP 6.6.1 for the supercells' structures, with our DFT code for their energies, our DFT code for the band edges and the permittivity, and pydefect 0.10.1 for the correction", "known_error": "This sort of defect wasn't checked systematically, but donors' levels deeper than 0.1 eV were 0.4 eV from measured ones on average, and anion vacancies' 0.6 eV; formation energies were 0.5 eV off for Schottky and Frenkel pairs, nearly all in halides, and a like calculation of neutral oxygen vacancies was 0.8 eV off. All those tests but the oxygen vacancies' had VASP's energies for the supercells, and not our DFT code's. The cells weren't relaxed again in our DFT code, which would usually change the energies only slightly. A capture's relaxation and emission peak are more sensitive to that."}, "notes": ["The remaining notes are on the crystal's structure and ground state.", "Dy is calculated as trivalent, with its 4f electrons held in the core, so their moment and levels are left out. Its PAW file is pslibrary's, regenerated with an added f projector that was set by agreement with VASP.", "The gap in r²SCAN+rVV10 is usually too narrow, but the 4f levels that are left out, above all Pr's and Tb's, can really lie inside a wide gap, and make the real one narrower still."], "caution": "Some of these results are doubtful; see the notes after them.", "structure": {"cell": {"a": 6.016, "b": 8.541, "c": 8.862, "alpha": 110.51, "beta": 111.39, "gamma": 90.85}, "sites": [["Dy", "2i", 0.1937, 0.1473, 0.314], ["H", "2i", 0.0155, 0.1622, 0.6003], ["H", "2i", 0.1723, 0.7747, 0.5361], ["H", "2i", 0.2856, 0.8645, 0.9704], ["H", "2i", 0.2493, 0.5187, 0.171], ["H", "2i", 0.3121, 0.7765, 0.7881], ["C", "2i", 0.1808, 0.2061, 0.9361], ["C", "2i", 0.3519, 0.3555, 0.97], ["C", "2i", 0.3624, 0.5109, 0.0979], ["C", "2i", 0.3874, 0.5356, 0.51], ["C", "2i", 0.4919, 0.3439, 0.8714], ["C", "2i", 0.493, 0.8212, 0.2594], ["O", "2i", 0.0226, 0.8227, 0.5106], ["O", "2i", 0.041, 0.1212, 0.7787], ["O", "2i", 0.1802, 0.173, 0.0627], ["O", "2i", 0.1996, 0.8183, 0.8425], ["O", "2i", 0.1909, 0.4385, 0.4275], ["O", "2i", 0.4159, 0.9357, 0.2031], ["O", "2i", 0.4566, 0.1685, 0.5872], ["O", "2i", 0.4245, 0.6904, 0.609]], "relaxed_in": "r²SCAN+rVV10", "starting_structure": "a measured one from the Crystallography Open Database"}, "values": {"host_band_gap_eV": 4.71, "stable_charges": [2, 1, 0, -1], "transition_levels": [{"charges": "+2/+1", "above_valence_band_eV": 0.21, "below_conduction_band_eV": 4.5}, {"charges": "+1/0", "above_valence_band_eV": 1.04, "below_conduction_band_eV": 3.68}, {"charges": "0/-1", "above_valence_band_eV": 4.18, "below_conduction_band_eV": 0.54}], "formation_energy_with_fermi_level_at_valence_band_top_eV": {"+2": -0.01, "+1": 0.2, "0": 1.24, "-1": 5.42}, "formation_energy_with_fermi_level_in_mid_gap_eV": 1.24, "growth_for_these_energies": {"chemical_potentials_from_elements_at_0_K_eV": {"S": -0.18, "O": -2.08}, "in_equilibrium_with": ["the phases into which the crystal would decompose, in its place", "elemental C", "solid CO₂ from the Materials Project", "solid H₂O from the Materials Project", "solid Dy₂(CO₃)₃ (structure by analogy)", "solid Dy₂(SO₄)₃·8H₂O"]}, "unpaired_electrons": {"+2": 0, "+1": 1, "0": 0, "-1": 1}, "capture_of_a_carrier": {"charge_before": 1, "captures": "electron", "zero_phonon_line_eV": 3.68, "relaxation_energy_eV": 0.92, "mean_phonon_energy_meV": 94, "huang_rhys_factor": null, "classical_barrier_to_nonradiative_capture_eV": 2.08, "emission_peak_if_radiative_eV": 2.76, "emission_width_at_300_K_eV": 0.71}}, "ground_state": {"method": "r²SCAN+rVV10", "program": "our DFT code", "energy_above_hull_meV_per_atom": 85, "magnetic_order_without_4f_moments": "none"}, "notes_on_the_results": {"notes": ["Charges from +2 to −4 were calculated, in a supercell of 120 atoms whose images lie 9.9 Å apart. There, at one mean-value k-point, away from Γ, VASP relaxed 25 defect structures with PBEsol, and then, with r²SCAN+rVV10, the best at each charge that the defect held. A relaxation stops, often at its first step in the second functional, once it is predicted to gain under 4 meV more in the first or 8 meV in the second, and that gain is counted. One that runs out of steps may have up to 50 meV left. The size correction (after Kumagai and Oba) uses a static permittivity of 4.2 to 6.7 by axis. Of three sites it is on the one that is lowest at a charge of 0, by 0.53 and 0.62 eV in PBEsol. Its other charges were started only there, and on another site its levels may differ. Of the eight sites that O has, only three were calculated.", "Aligned by the mean electrostatic potential, HSE06's valence-band top lies 0.67 eV below r²SCAN+rVV10's, and its conduction-band bottom 0.42 eV above r²SCAN+rVV10's, whose gap is 3.62 eV with the supercell's settings. The 4f electrons of Dy are held in the core, so any band edge, level or trapping that they would bring is left out. Unless it is said below, a deep level stays put while those edges move, so its depth changes by that edge's shift.", "The formation energies and levels are from single points in our DFT code with r²SCAN+rVV10, at the same k-point, on the structures that VASP relaxed: the perfect cell's and the defect's at charges of +2, +1, 0, −1 and −2. The elements' energies are our DFT code's too, as the chemical potentials are. The structures, the spins, the orbitals that decide which states count and the relaxation that follows a capture are VASP's. So are r²SCAN's own gap and band edges above, and the energy by which the perfect crystal traps a carrier, which therefore compares only roughly with the energies here. Our DFT code holds the 4f electrons of Dy in the core too, with an f projector that was set by agreement with VASP.", "At a charge of 0, it has 1 C at 1.65 Å, where O had 1 C at 1.24 Å, and lies 0.7 Å off the site. At a charge of −1, with one unpaired electron and 71% of the atoms' spin on two C, one S and one O, it has 1 C at 1.70 Å, where O had 1 C at 1.24 Å, and lies 0.8 Å off the site. At a charge of +1, with one unpaired electron and 57% of the atoms' spin on one S, it has 1 C at 1.68 Å, where O had 1 C at 1.24 Å, and lies 0.7 Å off the site. At a charge of +2, it has 1 C at 1.72 Å and 1 O at 1.75 Å, where O had 1 C at 1.24 Å, and lies 0.9 Å off the site, and 2 H atoms have moved 0.7 to 0.9 Å away from the defect's site.", "By these energies the crystal can't form from H₂ and O₂ at 1000 K and 1 bar (−0.71 eV for H and −1.10 eV for O), so, of the growths that its competing phases allow, the one that needs the least of those gases is taken, whether or not it is the best. These energies put the crystal 85 meV per atom above its competing phases of other formulas, so it is taken as level with them, which narrows the chemical potentials' range or fixes them.", "At a charge of +1 the defect can capture an electron from the conduction-band bottom, which frees 3.68 eV. The atoms then move, by 2.8 amu^½ Å in mass-weighted distance, and give 0.92 eV to phonons, so the emission peaks at 2.76 eV. Of that relaxation, 0.29 eV is the correction for the cell's size, mostly for the ions' polarisation beyond it. The motion and its forces are only those within the cell. By the forces that set off that motion, the phonons' mean energy is 94 meV, and so the Huang–Rhys factor is 9.7. That makes the band 0.69 eV wide at half its height in the cold, and 0.71 eV at 300 K. The two states' parabolas cross 2.1 eV up, which is the classical barrier to capture without light. Any error in HSE06's gap passes into these energies. Stiff modes rule the phonons' mean energy, and far softer ones the atoms' motion, so that Huang–Rhys factor can't be trusted. The electron is taken from its band's edge, though by this method it first traps itself in this crystal, by perhaps 0.97 eV, which would lower the zero-phonon line by as much. In our tests in GaN, this method's emission peaks were 0.15 to 0.9 eV too low.", "That near the valence-band top, and at so high a charge, (+2/+1) may not lie in the gap at all, given the error of the correction for the cell's size.", "With the Fermi level at the valence-band top, the formation energy is 11.18 eV at a charge of −2. By these runs that charge is never stable, and in a larger cell the defect may not keep it.", "With the Fermi level less than 0.01 eV above the valence-band top its energy is below zero, so it would form until it had pushed the Fermi level back. No growth is in equilibrium with so unstable a crystal. Its own atoms' chemical potentials are on average 0.08 eV higher than those that are used, and one element's may be many times that, which would shift the formation energies, but not the levels. The supercell's shape and volume were held, and the strain around this S reaches its images, so the formation energies may be too high or too low.", "The level (+2/+1) lies inside r²SCAN's own valence band, and would leave the gap if it moved with that edge to HSE06's. By this method, the last hole at a charge of +2 and +1 is bound hardly more deeply, if at all, than one that traps itself in the perfect crystal, which gains 1.04 eV with its self-interaction avoided. So it may belong or pass to the host, and those charges may not be stable. By this method, the last electron at a charge of −1 is bound hardly more deeply, if at all, than one that traps itself in the perfect crystal, which gains perhaps 0.97 eV with its self-interaction avoided. So it may belong or pass to the host, and that charge may not be stable. An electron that might trap itself beside it wasn't sought. Only the nearest neighbours are listed, so longer bonds may be left out. HSE06 often makes so wide a gap too narrow, by a few tenths of an eV or, in the widest, by over 2 eV, so levels may lie further from one edge or both than is given, and one just inside the true gap may be missed. The edges' error also passes into the formation energies of charged states, and of those with a shallow or localised carrier."]}, "run_times": {"this_property": ["Our DFT code, r²SCAN single point, 2 runs (40 atoms): 8 s (36 k-points) and 19 s (120 k-points) on 16 vCPUs (AMD EPYC).", "Our DFT code, r²SCAN single point with band energies, 3 runs (40 atoms): from 11 s (36 k-points, bands at 37 k-points) to 18 s (36 k-points, bands at 113 k-points) on 16 vCPUs, summing to 43 s.", "Our DFT code, HSE06 single point with band energies (40 atoms, 18 k-points, bands at 3 k-points): 2.6 min on 16 vCPUs (AMD EPYC).", "Our DFT code, r²SCAN DFPT Γ-point phonons, permittivity and Born charges with their ground state (40 atoms, 36 k-points): 35 min on 16 vCPUs (AMD EPYC).", "pydefect, finite-size charge corrections, 25 runs: 2 to 4 s each on 4 vCPUs, summing to 68 s.", "Our DFT code, r²SCAN+rVV10 single point, 6 runs (120 atoms, 1 k-point): from 9 s to 2.2 min on 16 vCPUs (Intel Xeon), summing to 5.1 min.", "Our DFT code, r²SCAN+rVV10 single point with band energies (40 atoms, 60 k-points, bands at 4 k-points): 64 s on 16 vCPUs (Intel Xeon).", "Its runs, timed or not, include those on the perfect crystal, and any on an element, but not those behind its hull of competing phases."]}}